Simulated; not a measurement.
{"formula": "Fe2Pd9Cu", "space_group": "P4/mmm", "property": "orbital make-up of the electronic states", "method": {"name": "r²SCAN, with Löwdin's projections of the states", "program": "our DFT code", "known_error": "In our tests on 61 crystals, our DFT code and VASP agreed within 0.05 eV on a centre and 1 point on a share nine times in ten, but another choice of orbitals often changes a share by 10 to 60% of itself, and typically moves a centre by 0.1 eV, or by 0.3 for an early metal's d and 0.7 for a metal's p."}, "notes": ["Our DFT code projects the states on free atoms' orbitals, made orthogonal by Löwdin's method, and our own script averages over energy, so counts and shares are approximate.", "A shell's centre is the mean energy of the middle 80% of its filled states, over all its element's atoms, and its marks are the means around their 10% and 90% points. Its count includes its share of the bonds, so a formally empty shell has one too.", "Energies are from the Fermi level, and states are counted down to −12 eV. A shell may have gaps between its marks, so its centre is a mean and needn't be a level. Weight in a distant band can pull a mark far out, and the centre too.", "Densities of states are of both spins, and are converged to about 5%, except beside narrow peaks and in dips. Those at the Fermi level are averaged over about 0.1 eV, so beside a steep edge they take in its tail.", "The rest of the states lies in shells that aren't named, such as most elements' outer s, or in no orbital, as between the atoms. Most metals' empty p shells aren't projected on, so their neighbours' counts and shares take in part of that weight.", "The remaining notes are on the crystal's structure and ground state.", "r²SCAN puts the magnetic metals Cr, Fe and Co too low in energy beside many of their compounds, so one that has been made can seem unstable, most of all where that element is among its competing phases.", "r²SCAN can give a metal moments that are too large, or that the real one lacks, and can choose the wrong order."], "structure": {"cell": {"a": 3.859, "c": 11.53}, "sites": [["Fe", "2g", 0, 0, 0.3293], ["Pd", "1c", 0.5, 0.5, 0], ["Pd", "2e", 0, 0.5, 0.5], ["Pd", "2h", 0.5, 0.5, 0.3342], ["Pd", "4i", 0, 0.5, 0.1681], ["Cu", "1a", 0, 0, 0]], "relaxed_in": "r²SCAN", "starting_structure": "a calculated one from the Alexandria database"}, "values": {"filled_shells": {"Fe 3d": {"electrons_per_atom": 6.3, "centre_eV": -4.04, "lower_mark_eV": -5.5, "upper_mark_eV": -1.3}, "Pd 4d": {"electrons_per_atom": 9.3, "centre_eV": -2.87, "lower_mark_eV": -5.0, "upper_mark_eV": -0.9}, "Cu 3d": {"electrons_per_atom": 9.8, "centre_eV": -2.12, "lower_mark_eV": -3.7, "upper_mark_eV": -1.0}}, "states_at_the_fermi_level_per_eV_per_atom": 0.77, "mean_states_per_eV_per_atom_in_ranges_from_the_fermi_level": {"−1.5 to 0 eV": 1.35, "−0.3 to 0 eV": 0.86, "0 to 0.3 eV": 0.62, "0 to 1.5 eV": 0.7}, "shares_at_the_fermi_level_percent": {"Pd 4d": 71, "Fe 3d": 12, "Cu 3d": 3, "the rest": 14}, "states_at_the_fermi_level_per_eV_per_atom_of_its_element": {"Fe 3d": 0.55, "Pd 4d": 0.73, "Cu 3d": 0.26}}, "ground_state": {"method": "r²SCAN", "program": "our DFT code", "energy_above_hull_meV_per_atom": 22, "magnetic_order": "ferromagnetic"}, "notes_on_the_results": {"notes": ["Within 1.5 eV of the Fermi level the density of states, per eV and atom and averaged over about 0.1 eV, is highest (2.09) at the lower end of that range. Within 1.5 eV of the Fermi level it is lowest (0.30) at the upper end of that range."]}, "run_times": {"this_property": ["Our DFT code, r²SCAN single point with density of states (12 atoms, 243 k-points, 1,734-point k-mesh for the density of states, spin-polarised): 37 s on 16 vCPUs (AMD EPYC)."]}}